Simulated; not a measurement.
{"formula": "ScNi2Ge3", "space_group": "I4/mmm", "property": "electric field gradients and quadrupole couplings", "method": {"name": "r²SCAN", "program": "our DFT code", "known_error": "In our tests on 74 crystals, 83 quadrupole couplings of various elements lay typically 10% from the measured ones, and within 25% four times in five, though small ones can be far off."}, "notes": ["The gradients are for atoms at rest. Vzz is the tensor's principal value of largest size. A coupling is the size of eQVzz/h, for the isotope's tabulated quadrupole moment Q (Stone, IAEA, INDC(NDS)-0833, 2021). A site's number counts its element's sites in the structure's order."], "caution": "Some of these results are doubtful; see the notes after them.", "values": {"sites": {"Sc": {"Vzz_1e21_V_per_m2": 0.31, "asymmetry": 0.0, "Vzz_axis": "along c", "isotope": "45Sc", "quadrupole_coupling_size_MHz": 1.63, "highest_NQR_line_MHz": 0.349}, "Ni1": {"Vzz_1e21_V_per_m2": -0.39, "asymmetry": 0.0, "isotope": "61Ni", "quadrupole_coupling_size_MHz": 1.53, "highest_NQR_line_MHz": 0.766}, "Ni2": {"Vzz_1e21_V_per_m2": -3.11, "asymmetry": 0.0, "isotope": "61Ni", "quadrupole_coupling_size_MHz": 12.2, "highest_NQR_line_MHz": 6.1}, "Ge1": {"Vzz_1e21_V_per_m2": -2.09, "asymmetry": 0.0, "isotope": "73Ge", "quadrupole_coupling_size_MHz": 9.92, "highest_NQR_line_MHz": 1.65}, "Ge2": {"Vzz_1e21_V_per_m2": 11.4, "asymmetry": 0.12, "isotope": "73Ge", "quadrupole_coupling_size_MHz": 54.1, "highest_NQR_line_MHz": 9.01}}}, "structure": {"cell": {"a": 3.941, "c": 23.91}, "sites": [["Sc", "4e", 0, 0, 0.1542], ["Ni", "4d", 0, 0.5, 0.25], ["Ni", "4e", 0, 0, 0.3995], ["Ge", "4e", 0, 0, 0.3044], ["Ge", "8g", 0, 0.5, 0.0521]], "relaxed_in": "r²SCAN", "starting_structure": "a calculated one, made by putting other elements into a structure from the Materials Project or the Crystallography Open Database and relaxing it with the learned potential PET-OMat"}, "ground_state": {"method": "r²SCAN", "program": "our DFT code", "energy_above_hull_meV_per_atom": 31, "magnetic_order": "none"}, "notes_on_the_results": {"notes": ["The gradient at Ni1 and Ni2 is less sure than the known error says. In our repeats of gradients over 0.3 × 10²¹ V/m² that passed our other checks, our DFT code's and VASP's sizes differed by over a quarter at 17 of 48 sites of Ni and 12 of 44 of Ir, against 4% of all others.", "At Ni1, Ni2, Ge1 and Ge2, a coarser mesh of k-points may change the gradient by up to a quarter, or by 0.04 × 10²¹ V/m² where it is small."]}, "run_times": {"this_property": ["Our DFT code, r²SCAN single point with electric field gradients (12 atoms, 1,024 k-points): 18 s on 16 vCPUs (AMD EPYC).", "Our DFT code, r²SCAN single point with electric field gradients (12 atoms, 675 k-points): 33 s on 4 vCPUs (AMD EPYC).", "Together these used 7.0 vCPU-minutes."]}}